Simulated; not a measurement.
{"formula": "HfNiAu", "space_group": "Cmcm", "property": "relaxed structure and formation energy", "method": {"name": "r²SCAN", "program": "our DFT code", "known_error": "On alloys and other crystals with few anions or none in our tests, it missed measured formation enthalpies by 0.05 eV per atom and volumes by 1.5% on average. Its competing phases and elements may have used any of our builds. Put on one zero, their energies agreed within 0.13 meV per atom in nine of ten, but about one magnetic run in fifty ended in another state."}, "notes": ["A learned potential took the relaxation's first steps, and DFT finished it. No distortion of lower symmetry was looked for, except any that an order of spins or orbitals brings, so the crystal may be unstable against one.", "The values with spin–orbit coupling rest on a further run, with no atom moved. All the others leave it out. In our tests on six compounds, our DFT code and VASP differed by 0.01 eV per atom on average in the coupling's effect on the formation energy.", "The hull is built from a list of measured and predicted phases of these elements, in the same method. Most of those were relaxed by a learned potential and then loosely by DFT, which in a few left the potential's cell as it was.", "In our tests the cohesive energies of 22 transition metals missed by 0.4 eV per atom on average, and a compound carries its elements' errors in proportion.", "The states at the Fermi level are averaged over about 0.1 eV.", "The formation energy is relative to hcp Hf, ferromagnetic fcc Ni and fcc Au.", "Our list of phases has no other structure of this formula, so none was compared."], "values": {"formation_energy_eV_per_atom": -0.498, "energy_above_hull_meV_per_atom": 70, "cohesive_energy_eV_per_atom": 5.31, "band_gap_eV": 0.0, "states_at_fermi_level_per_eV_per_atom": 0.32, "unenhanced_sommerfeld_coefficient_mJ_per_K2_per_mol_of_atoms": 0.76, "density_g_per_cm3": 14.76, "volume_Å3_per_atom": 16.28, "magnetic_order": "none", "formation_energy_with_spin_orbit_eV_per_atom": -0.526, "band_gap_with_spin_orbit_eV": 0.0, "states_at_fermi_level_with_spin_orbit_per_eV_per_atom": 0.31, "dimensions_of_bonding": 3, "is_polar": false, "nearest_neighbours_Å": {"Hf–Ni": 2.73, "Ni–Au": 2.75}, "neighbours": {"Hf": "5 Ni (2 at 2.73, 1 at 2.76 and 2 at 2.80 Å), 5 Au (2 at 2.75, 2 at 2.83 and 1 at 2.86 Å) and 4 Hf at 3.42 Å", "Ni": "5 Hf (2 at 2.73, 1 at 2.76 and 2 at 2.80 Å), 3 Au (1 at 2.75 and 2 at 2.81 Å) and 2 Ni at 2.84 Å", "Au": "3 Ni (1 at 2.75 and 2 at 2.81 Å), 5 Hf (2 at 2.75, 2 at 2.83 and 1 at 2.86 Å) and 2 Au at 2.78 Å"}, "lowest_mixture_of_other_formulas": [{"formula": "Hf2NiAu3", "space_group": "P4mm", "share_of_atoms": 0.571, "formation_energy_eV_per_atom": -0.586, "structure_is_from": "OQMD"}, {"formula": "Hf2Ni2Au", "space_group": "P4/mbm", "share_of_atoms": 0.238, "formation_energy_eV_per_atom": -0.581, "structure_is_from": "OQMD"}, {"formula": "HfNi3", "space_group": "R-3m", "share_of_atoms": 0.191, "formation_energy_eV_per_atom": -0.498, "structure_is_from": "the Materials Project"}], "energy_above_that_mixture_meV_per_atom": 70}, "structure": {"cell": {"a": 4.83, "b": 8.378, "c": 4.827}, "sites": [["Hf", "4c", 0, 0.2411, 0.25], ["Ni", "4c", 0, 0.9111, 0.25], ["Au", "4c", 0, 0.5829, 0.25]], "relaxed_in": "r²SCAN", "before_relaxation": {"source": "a calculated one from the Alexandria database", "space_group": "Cmcm", "cell": {"a": 4.868, "b": 8.452, "c": 4.864}, "sites": [["Hf", "4c", 0, 0.2411, 0.25], ["Ni", "4c", 0, 0.9102, 0.25], ["Au", "4c", 0, 0.5834, 0.25]]}}, "notes_on_the_results": {"notes": ["No lower state came from starting with parallel spins."]}, "run_times": {"relaxation_and_ground_state": ["The learned potential PET-OMat, first guess at the structure, which DFT may not use (6 atoms): 11 s on 4 vCPUs (AMD EPYC).", "Our DFT code, r²SCAN single point, 5 runs (6 atoms): from 12 s (96 k-points, spin-polarised) to 33 s (900 k-points) on 4 vCPUs (Intel Xeon), summing to 95 s.", "Our DFT code, r²SCAN relaxation (6 atoms, 448 k-points, 5 steps): 27 s on 4 vCPUs (Intel Xeon).", "Our DFT code, r²SCAN relaxation (6 atoms, 900 k-points, 4 steps): 10 s on 16 vCPUs (AMD EPYC).", "Our DFT code, r²SCAN single point with band energies (6 atoms, 448 k-points, bands at 357 k-points): 13 s on 16 vCPUs (Intel Xeon).", "Our DFT code, r²SCAN single point with density of states (6 atoms, 216 k-points, 1,728-point k-mesh for the density of states): 33 s on 4 vCPUs (Intel Xeon).", "Our DFT code, r²SCAN+SOC single point with density of states (6 atoms, 216 k-points, 1,728-point k-mesh for the density of states): 40 s on 16 vCPUs (Intel Xeon).", "Together these used 28 vCPU-minutes."]}}